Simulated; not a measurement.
{"formula": "Cs2Ag2TiS4", "space_group": "P4_2/mcm", "property": "the gap, split-off energies, and Rashba and valley splittings of an insulator", "method": {"name": "a study of the band edges with spin–orbit coupling, starting from the crystal as relaxed in r²SCAN+rVV10", "program": "dft", "settings": {"functional": "r2SCAN"}, "run_in": "r²SCAN with spin–orbit coupling", "as_run": ["The DFT code calculated the crystal again in r²SCAN with spin–orbit coupling, self-consistently and with no atom moved."], "in_general": "The DFT code finds the band edges self-consistently with spin–orbit coupling, on the ground state's structure. A Rashba or other linear coefficient is half the slope at which the spins' branches part, from where time reversal joins them. In r²SCAN, split-off energies lie typically 5% under the measurements in Carrier and Wei (arXiv:cond-mat/0403409). One giant Rashba splitting matches Sakano's photoemission (arXiv:1205.3005). The gaps are too narrow. The DFT code gives the levels and spins. Our own scripts take their differences and slopes, and take the crystal field out of a split-off energy by Hopfield's model."}, "notes": ["The DFT code calculated the crystal again in r²SCAN with spin–orbit coupling, self-consistently and with no atom moved.", "The crystal has an inversion, which with time reversal keeps every level twofold, so no band's spins are split."], "structure": {"cell": {"a": 6.005, "c": 13.597}, "sites": [["Cs", "4i", 0.2714, 0.2714, 0], ["Ag", "4e", 0, 0.5, 0.25], ["Ti", "2b", 0, 0, 0.25], ["S", "8o", 0.2158, 0.2158, 0.3513]], "relaxed_in": "r²SCAN+rVV10", "starting_structure": "a measured one from the Crystallography Open Database"}, "values": {"band_gap_with_spin–orbit_coupling_in_r²SCAN_in_eV": 1.77, "split-off_energy_of_the_valence_edge_in_r²SCAN_in_eV": null, "spin_splitting_at_the_valence_edge_in_r²SCAN_in_meV": 0, "linear_coefficient_of_the_valence_edge's_spin_splitting_in_r²SCAN_in_eV_Å": 0, "share_of_Rashba's_pattern_in_the_valence_edge's_spins_in_r²SCAN_in_%": 0, "share_of_the_valence_edge's_spins_on_one_axis_in_r²SCAN_in_%": null, "overall_share_of_the_valence_edge's_spins_on_one_axis_in_r²SCAN_in_%": null, "split-off_energy_of_the_conduction_edge_in_r²SCAN_in_eV": null, "spin_splitting_at_the_conduction_edge_in_r²SCAN_in_meV": 0, "linear_coefficient_of_the_conduction_edge's_spin_splitting_in_r²SCAN_in_eV_Å": 0, "share_of_Rashba's_pattern_in_the_conduction_edge's_spins_in_r²SCAN_in_%": 0, "share_of_the_conduction_edge's_spins_on_one_axis_in_r²SCAN_in_%": null, "overall_share_of_the_conduction_edge's_spins_on_one_axis_in_r²SCAN_in_%": null, "valley_splitting_of_the_valence_edge_in_r²SCAN_in_meV": 0}, "notes_on_the_results": {"notes": ["Band gap with the coupling: 1.77 eV, indirect, from M to Γ, against 1.77 eV without it.", "Without the coupling, neither edge is a threefold level that lies clear of the other bands, so no split-off energy is given."]}, "run_times": {"this_calculation": ["r²SCAN single point, 2 runs (18 atoms): 7 s (18 k-points) and 11 s (72 k-points) on 4 vCPUs (AMD EPYC).", "r²SCAN single point with band energies (18 atoms, 18 k-points, bands at 30 k-points): 36 s on 16 vCPUs (Intel Xeon).", "r²SCAN single point with band energies (18 atoms, 18 k-points, bands at 11 k-points): 7 s on 4 vCPUs (AMD EPYC).", "r²SCAN+SOC single point with band energies (18 atoms, 18 k-points, with a search for the band edges over many further k-points): 32 s on 16 vCPUs (AMD EPYC).", "Together these used 20 vCPU-minutes."]}}